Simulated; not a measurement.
{"formula": "Rb3SrCd2Cl9", "space_group": "P-3m1", "property": "relaxed structure and formation energy", "method": {"name": "r²SCAN+rVV10", "program": "dft"}, "notes": ["A learned potential took the relaxation's first steps, and DFT finished it. No distortion of lower symmetry was looked for, except any that an order of spins or orbitals brings, so the crystal may be unstable against one.", "The hull is built from a list of measured and predicted phases of these elements, in the same method. Most of those were relaxed by a learned potential and then loosely by DFT, which in a few left the potential's cell as it was.", "A label such as Rb1 counts that element's sites, in the structure's order.", "The formation energy is relative to bcc Rb, fcc Sr (ferromagnetic in r²SCAN+rVV10, unlike the real metal; the moments lower that metal by about 8 meV per Sr atom), hcp Cd and Cl₂ molecules.", "Our list of phases has no other structure of this formula, so none was compared.", "The gap of a halide in r²SCAN+rVV10 is typically 25 to 35% too narrow, by our tests."], "values": {"formation_energy_eV_per_atom": -2.069, "energy_above_hull_meV_per_atom": 50, "cohesive_energy_eV_per_atom": 3.33, "band_gap_eV": 3.93, "gap_is_direct": false, "least_direct_gap_eV": 3.94, "density_g_per_cm3": 3.27, "volume_Å3_per_atom": 30.08, "magnetic_order": "none", "dimensions_of_bonding": 3, "is_polar": false, "nearest_neighbours_Å": {"Cd–Cl": 2.57, "Sr–Cl": 2.79, "Rb–Cl": 3.56}, "neighbours": {"Rb1": "12 Cl (6 at 3.70 and 6 at 3.73 Å) [RbCl₁₂ cuboctahedron]", "Rb2": "12 Cl (3 at 3.56, 6 at 3.73 and 3 at 4.13 Å) [RbCl₁₂ cuboctahedron]", "Sr": "6 Cl at 2.79 Å [SrCl₆ octahedron, angles 86 to 94°]", "Cd": "6 Cl (3 at 2.57 and 3 at 2.62 Å) [CdCl₆ octahedron]", "Cl1": "2 Cd at 2.62 Å (180° apart) and 4 Rb (2 at 3.56 and 2 at 3.73 Å)", "Cl2": "1 Cd at 2.57 Å, 1 Sr at 2.79 Å and 4 Rb (1 at 3.70, 2 at 3.73 and 1 at 4.13 Å)"}, "lowest_mixture_of_other_formulas": [{"formula": "RbCdCl3", "space_group": "Pnma", "share_of_atoms": 0.611, "formation_energy_eV_per_atom": -1.829, "structure_is_from": "the Materials Project"}, {"formula": "RbSr2Cl5", "space_group": "P2_1/c", "share_of_atoms": 0.267, "formation_energy_eV_per_atom": -2.795, "structure_is_from": "the Materials Project"}, {"formula": "Rb4CdCl6", "space_group": "R-3c", "share_of_atoms": 0.122, "formation_energy_eV_per_atom": -2.092, "structure_is_from": "the Materials Project"}], "energy_above_that_mixture_meV_per_atom": 50}, "structure": {"cell": {"a": 7.463, "c": 9.357}, "sites": [["Rb", "1a", 0, 0, 0], ["Rb", "2d", "1/3", "2/3", 0.3035], ["Sr", "1b", 0, 0, 0.5], ["Cd", "2d", "1/3", "2/3", 0.8409], ["Cl", "3e", 0.5, 0, 0], ["Cl", "6i", 0.1706, 0.8294, 0.6827]], "relaxed_in": "r²SCAN+rVV10", "before_relaxation": {"source": "a calculated one from the Alexandria database", "space_group": "P-3m1", "cell": {"a": 7.593, "c": 9.574}, "sites": [["Rb", "1a", 0, 0, 0], ["Rb", "2d", "1/3", "2/3", 0.294], ["Sr", "1b", 0, 0, 0.5], ["Cd", "2d", "1/3", "2/3", 0.8379], ["Cl", "3e", 0.5, 0, 0], ["Cl", "6i", 0.1697, 0.8303, 0.6833]]}}, "notes_on_the_results": {"notes": ["Through its 6 Cl, Sr shares corners with 6 Cd. Through its 6 Cl, Cd shares corners with 3 Sr and 3 Cd (Cd–Cl–Cd 180°). That count leaves out Rb.", "No moments survive from a start with parallel spins.", "The band gap is indirect, from L to Γ. The least direct gap lies at Γ."], "on_the_method": {"known_error": "On compounds with a large volume per atom in our tests, it missed measured formation enthalpies by 0.06 eV per atom and volumes by 1.7% on average. Its competing phases and elements may have used any of our builds. Put on one zero, their energies agreed within 0.13 meV per atom in nine of ten, but about one magnetic run in fifty ended in another state."}}, "run_times": {"relaxation_and_ground_state": ["The learned potential PET-MAD, first guess at the structure, which DFT may not use (15 atoms): 16 s on 4 vCPUs (AMD EPYC).", "r²SCAN+rVV10 single point (15 atoms, 18 k-points, spin-polarised): 21 s on 4 vCPUs (Intel Xeon).", "r²SCAN+rVV10 relaxation (15 atoms, 18 k-points, 7 steps): 33 s on 4 vCPUs (Intel Xeon).", "r²SCAN+rVV10 relaxation (15 atoms, 100 k-points, 2 steps): 8 s on 16 vCPUs (Intel Xeon).", "r²SCAN+rVV10 single point with band energies (15 atoms, 18 k-points, bands at 24 k-points): 10 s on 16 vCPUs (Intel Xeon).", "r²SCAN+rVV10 single point with band energies (15 atoms, 18 k-points, bands at 11 k-points): 24 s on 4 vCPUs (Intel Xeon).", "Together these used 11 vCPU-minutes."]}}